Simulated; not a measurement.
{"formula": "Cu12As4S13", "space_group": "I-43m", "property": "relaxed structure and formation energy", "method": {"name": "r²SCAN", "program": "dft", "known_error": "On compounds other than oxides and halides in our tests, it missed measured formation enthalpies by 0.06 eV per atom and volumes by 1.6% on average. Its competing phases and elements may have used any of our builds. Put on one zero, their energies agreed within 0.13 meV per atom in nine of ten, but about one magnetic run in fifty ended in another state."}, "notes": ["A learned potential took the relaxation's first steps, and DFT finished it. No distortion of lower symmetry was looked for, except any that an order of spins or orbitals brings, so the crystal may be unstable against one.", "The hull is built from a list of measured and predicted phases of these elements, in the same method. Most of those were relaxed by a learned potential and then loosely by DFT, which in a few left the potential's cell as it was.", "In our tests the cohesive energies of 22 transition metals missed by 0.4 eV per atom on average, and a compound carries its elements' errors in proportion.", "The states at the Fermi level are averaged over about 0.1 eV.", "A label such as Cu1 counts that element's sites, in the structure's order.", "The formation energy is relative to fcc Cu, black As (not its usual form) and orthorhombic S₈."], "caution": "Some of these results are doubtful; see the notes after them.", "structure": {"cell": {"a": 10.147}, "sites": [["Cu", "12d", 0.25, 0.5, 0], ["Cu", "12e", 0.2218, 0, 0], ["As", "8c", 0.2366, 0.2366, 0.2366], ["S", "2a", 0, 0, 0], ["S", "24g", 0.1199, 0.1199, 0.6399]], "relaxed_in": "r²SCAN", "before_relaxation": {"source": "a calculated one from the Materials Project", "space_group": "I-43m", "cell": {"a": 10.142}, "sites": [["Cu", "12d", 0.25, 0.5, 0], ["Cu", "12e", 0.2219, 0, 0], ["As", "8c", 0.2364, 0.2364, 0.2364], ["S", "2a", 0, 0, 0], ["S", "24g", 0.12, 0.12, 0.6398]]}}, "values": {"formation_energy_eV_per_atom": -0.287, "energy_above_hull_meV_per_atom": 15, "cohesive_energy_eV_per_atom": 3.62, "band_gap_eV": 0.0, "states_at_fermi_level_per_eV_per_atom": 0.6, "unenhanced_sommerfeld_coefficient_mJ_per_K2_per_mol_of_atoms": 1.41, "density_g_per_cm3": 4.7, "volume_Å3_per_atom": 18.02, "magnetic_order": "ferromagnetic", "kind_of_order_is_decided_in_this_method": false, "net_moment_μB_per_formula_unit": 1.76, "dimensions_of_bonding": 3, "is_polar": false, "nearest_neighbours_Å": {"Cu–S": 2.22, "As–S": 2.28}, "neighbours": {"Cu1": "4 S at 2.29 Å [CuS₄ tetrahedron]", "Cu2": "3 S (2 at 2.22 and 1 at 2.25 Å) [distorted CuS₃ trigonal plane]", "As": "3 S at 2.28 Å [AsS₃ trigonal pyramid]", "S1": "6 Cu at 2.25 Å", "S2": "3 Cu (1 at 2.22 and 2 at 2.29 Å) and 1 As at 2.28 Å"}, "shortest_distances_of_other_pairs_Å": {"Cu–Cu": 3.18}, "lowest_mixture_of_other_formulas": [{"formula": "Cu9As4S12", "space_group": "R3", "share_of_atoms": 0.677, "formation_energy_eV_per_atom": -0.323, "structure_is_by_analogy": true}, {"formula": "Cu3S2", "space_group": "P-42_1m", "share_of_atoms": 0.234, "formation_energy_eV_per_atom": -0.267, "structure_is_by_analogy": true}, {"formula": "CuAsS", "space_group": "Pnma", "share_of_atoms": 0.089, "formation_energy_eV_per_atom": -0.239, "structure_is_from": "the Materials Project"}], "energy_above_that_mixture_meV_per_atom": 15}, "measured": ["The measured enthalpy of formation is −0.241 eV per atom, at 298 K, by electromotive force measurements, taken here to be of the form with space group I-43m (quoted by Babanly et al., Condensed Matter and Interphases, 2024).", "The measured standard entropy is 36.21 J/(K·mol of atoms), at 298 K, by electromotive force measurements (quoted by Babanly et al., Condensed Matter and Interphases, 2024).", "A measured enthalpy of formation is usually for about 298 K, and from the elements in their standard states. It includes zero-point motion and the heat that the compound and its elements take up from 0 K, which a calculated formation energy leaves out.", "Measured on Cu12As4S13 (I-43m): band gap 1.75 eV (nanostructure).", "Measured: density 4.642 g/cm³ (tetrahedrite, 298 K, X-ray diffraction).", "Measured: formation enthalpy -674 kJ/mol (at 298 K, by electromotive force measurements).", "Measured: volume 18.24 Å³/atom (diffraction)."], "notes_on_the_results": {"notes": ["Through its 4 S, Cu1 shares corners with 8 Cu (Cu–S–Cu 103 to 115°) and 4 As. Through its 3 S, Cu2 shares corners with 9 Cu (Cu–S–Cu 90 to 180°) and 2 As. Through its 3 S, As shares corners with 9 Cu.", "Another structure of this formula, one from the Materials Project in space group Cm, is level with the crystal, and has nearly the same volume.", "The relaxed crystal is itself among the listed phases, one from the Materials Project, and the Materials Project or the COD lists a sample in its space group.", "The magnetic order is undecided, since the lowest states are too close to rank with confidence. DFT often gives a metal weak moments that the real one lacks, so this one's may not be real.", "Its Fermi level lies about 0.3 eV below a gap of about 1.3 eV, with 2 holes between them for every 29 atoms."]}, "run_times": {"relaxation_and_ground_state": ["The learned potential PET-MAD, first guess at the structure, which DFT may not use (29 atoms): 9 s on 4 vCPUs (AMD EPYC).", "r²SCAN single point, 2 runs (29 atoms): 30 s (4×4×4 k-mesh, light settings) and 40 s (3×3×3 k-mesh, spin-polarised) on 4 vCPUs (AMD EPYC).", "r²SCAN single point, 9 runs: from 12 s (29 atoms, 4×4×4 k-mesh, spin-polarised, light settings) to 83 s (58 atoms, 32 k-points, spin-polarised, light settings) on 16 vCPUs (AMD EPYC), summing to 6.1 min.", "r²SCAN relaxation (29 atoms, 5×5×5 k-mesh, spin-polarised, 5 steps): 64 s on 16 vCPUs (AMD EPYC).", "r²SCAN single point with band energies, 3 runs (29 atoms, 6×6×6 k-mesh, spin-polarised): from 65 s (bands at 24 k-points) to 73 s (bands at 29 k-points) on 16 vCPUs (AMD EPYC), summing to 3.4 min.", "Together these used 2.9 vCPU-hours."]}}